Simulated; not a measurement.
{"material": "amorphous SiO₂/largely crystalline HfO₂ with an oxide layer of 50% Ga and 50% Yb", "family": "dipole layers between amorphous silica and largely crystalline hafnia", "design": {"dopant": "Ga", "codopant": "Yb", "share": 50}, "added_cations_1e14_per_cm2": {"Ga": 3.63, "Yb": 3.63}, "method": "Learned potentials made this structure. NEP89 quenched the two films, and PET-MAD relaxed them, and then, with every mass set to 25 u, melted the middle of the stack at 5000 K, held it at 3200 K for 4.5 ps, cooled it to 1400 K in 9 ps and then to 100 K, and relaxed it. r²SCAN in VASP at 420 eV (PAW, Γ point, dipole correction) then relaxed it for up to 12 steps, towards 0.12 eV/Å. Atoms tagged 0 stayed where the potentials put them, and those tagged 2 moved as one body. A threshold shift is the vacuum step of a blank, which is the same stack with a layer of HfO₂, less this stack's. The learned potential is poor for open 4f shells, so it melted Lu in place of Yb, and only the DFT relaxation tells the two apart. There Yb is trivalent, with its 4f electrons held in the core, so their levels are left out of the gap. Our DFT code has no PAW file of Eu, Gd or Yb with 4f in the core, so VASP calculated these cells. The undoped ones are our DFT code's.", "check_against_measurements": "This method missed its check: for six elements, differences between mean shifts were 0.32 V off, where 0.25 was allowed and predicting no change gives 0.44. That supports a large change's direction, and not its size. The other quantities are unchecked. No measured shift was compared for Ga. No measured shift was compared for Yb.", "limits": "There is no silicon channel, gate metal or fixed charge, and the layer was put at the interface by hand. The potentials have no explicit long-range electrostatics. PET-MAD's energies favour large dipoles more than r²SCAN's do, so it probably exaggerates differences between layers. The slab's free faces can set its gap. The melt's height is fixed by an assumed volume for each oxide, which the added thickness mostly repeats.", "note": "This is one small glass. Its step scatters from glass to glass by 0.6 to 1.2 V, depending on the layer, so only the mean of many is a prediction. A state's shares are of its weight inside VASP's PAW spheres, and another division would give other shares.", "zero_of_the_shifts": "The blank only adds HfO₂ to HfO₂, which should shift nothing, yet its vacuum step lies 0.26 ± 0.05 V from that of the stack with no layer, for an unknown cause. So the zero of these shifts is unsure by about that much, and those from the blank were mostly more negative than the measured ones.", "threshold_shift_of_all_cells_V": {"mean": 0.029, "standard_error": 0.077, "cells": 128, "mean_from_the_stack_with_no_layer": 0.294}, "r2SCAN": {"vacuum_step_hafnia_less_silica_eV": -1.983, "slab_gap_eV": 4.176, "highest_filled_state_shares": {"O": 0.96, "Si": 0.01, "Hf": 0.0, "Ga": 0.0, "Yb": 0.03}, "lowest_empty_state_shares": {"O": 0.15, "Si": 0.0, "Hf": 0.85, "Ga": 0.0, "Yb": 0.0}, "threshold_shift_V": 0.36, "largest_force_left_eV_per_angstrom": 0.102, "dopants": {"Ga": {"effective_coordination_number": 3.74, "oxygen_bond_angstrom": 1.833, "share_of_its_oxygens_on_Si": 0.57, "share_of_its_oxygens_on_Hf": 0.36}, "Yb": {"effective_coordination_number": 5.55, "oxygen_bond_angstrom": 2.205, "share_of_its_oxygens_on_Si": 0.57, "share_of_its_oxygens_on_Hf": 0.48}}, "Si_O_Si_bridges": 42, "oxygens_on_one_Si": 14, "O_O_bonds": 0}, "structure_from_the_learned_potentials": {"cell_angstrom": [10.5, 10.5, 29.0], "elements": "O Si O Si O O O Si Si Si Si O O O O O O O Si O O O O O O O O Si Si O O O Si Si Si Si O O O O O Si O Si Si O O Si O O O Si Si Si O O Si O O O O O O O O O O Si Si O O Si O O O O Hf O Hf O Hf O O O O O O O Hf O O O O Hf O Hf Hf Hf Hf Hf O O O O O O O O Hf Hf O O O O O O O O Hf Hf O O Hf O Hf O O Hf O Hf O Hf O O Hf O Hf O Hf Hf O Hf O O O Ga O O Yb Ga O O Yb O O O O Ga O O Ga Yb Yb O", "tags": "11100011011101111000110011011101001011001111000111100000000100000100000112211211111112122112122122112222121111211122211212222222211211212212112211111111111111111111", "positions_angstrom": [[0.732, 4.091, 11.756], [1.778, 3.444, 14.647], [7.204, 2.531, 10.232], [8.991, 2.382, 6.499], [5.299, 9.043, 7.398], [9.316, 6.219, 5.413], [3.116, 4.412, 14.758], [3.257, 8.936, 14.689], [4.609, 7.704, 7.981], [1.431, 2.565, 11.747], [6.357, 4.09, 13.326], [1.558, 10.266, 10.312], [9.418, 9.768, 7.761], [0.196, 1.617, 11.337], [7.234, 5.226, 9.999], [7.315, 0.087, 13.958], [4.197, 5.226, 9.79], [3.86, 3.095, 8.286], [1.38, 1.75, 6.858], [6.755, 5.609, 5.406], [1.956, 2.482, 13.309], [4.45, 7.75, 9.592], [10.026, 8.776, 5.412], [5.055, 3.831, 6.147], [5.621, 3.894, 11.855], [8.964, 0.639, 9.887], [8.08, 2.36, 7.853], [3.747, 6.606, 10.531], [0.781, 5.396, 10.622], [6.918, 9.068, 15.989], [10.437, 7.407, 7.611], [7.864, 4.263, 12.436], [5.292, 5.45, 6.079], [2.692, 6.386, 6.43], [2.575, 0.872, 9.611], [8.342, 5.941, 9.039], [2.078, 6.711, 10.428], [9.844, 5.586, 9.736], [0.071, 2.704, 6.772], [8.96, 0.892, 5.795], [1.75, 4.365, 9.661], [10.318, 0.112, 10.702], [0.233, 6.431, 11.965], [6.278, 9.449, 14.491], [9.948, 10.167, 6.262], [8.339, 5.241, 7.598], [8.464, 3.611, 5.58], [7.742, 1.408, 9.151], [4.701, 10.013, 14.714], [10.092, 9.842, 12.194], [6.45, 2.846, 14.302], [4.161, 2.634, 6.764], [5.199, 0.071, 7.913], [8.218, 5.172, 5.979], [0.951, 0.298, 6.26], [2.693, 2.35, 6.093], [10.4, 7.28, 5.98], [2.547, 5.174, 7.523], [3.906, 0.121, 8.892], [10.203, 8.88, 10.02], [8.208, 7.57, 8.88], [5.4, 6.366, 7.446], [3.919, 6.022, 5.396], [6.625, 0.3, 8.621], [1.715, 1.569, 8.422], [2.703, 2.027, 10.793], [4.995, 1.237, 6.787], [9.597, 8.398, 8.61], [3.162, 4.442, 8.851], [3.12, 7.67, 7.324], [1.366, 6.71, 5.578], [7.003, 3.948, 10.971], [2.422, 9.01, 13.33], [1.775, 9.674, 23.6], [1.776, 6.176, 23.604], [7.464, 1.49, 16.736], [9.04, 4.259, 19.434], [1.773, 2.673, 23.6], [8.881, 7.971, 16.022], [0.453, 4.304, 14.692], [9.357, 0.893, 19.475], [0.097, 6.343, 19.913], [2.504, 4.508, 17.723], [8.964, 6.498, 14.862], [10.474, 4.413, 18.039], [4.18, 4.426, 21.591], [7.793, 7.698, 17.855], [9.429, 4.431, 21.589], [2.926, 7.924, 23.176], [0.006, 9.572, 19.873], [5.348, 9.683, 19.924], [9.433, 7.924, 21.591], [0.041, 1.018, 17.898], [2.922, 0.924, 23.173], [6.7, 0.926, 21.787], [9.214, 7.905, 19.45], [0.34, 9.674, 22.071], [5.59, 6.175, 22.075], [3.803, 7.918, 19.492], [6.532, 6.186, 18.425], [9.426, 0.93, 21.588], [1.455, 4.426, 21.786], [9.466, 9.678, 23.539], [9.464, 2.678, 23.54], [5.304, 6.128, 20.01], [9.468, 6.176, 23.546], [2.433, 7.72, 17.945], [9.363, 1.766, 14.216], [6.416, 9.518, 18.027], [3.86, 4.428, 19.492], [6.704, 4.427, 21.785], [0.037, 2.67, 19.929], [2.722, 2.734, 19.618], [2.621, 1.009, 17.896], [4.176, 0.925, 21.59], [7.027, 6.175, 23.603], [4.217, 9.676, 23.548], [5.255, 7.876, 18.059], [1.28, 6.132, 18.306], [8.171, 0.926, 23.172], [8.023, 2.436, 19.351], [4.217, 6.173, 23.544], [8.176, 7.925, 23.174], [1.46, 7.925, 21.784], [2.922, 4.423, 23.174], [7.024, 2.678, 23.601], [6.707, 7.924, 21.786], [5.586, 2.677, 22.074], [7.026, 9.674, 23.601], [3.93, 0.874, 19.479], [2.726, 6.086, 19.796], [5.588, 9.674, 22.075], [4.811, 2.823, 16.606], [7.508, 4.444, 17.918], [0.337, 2.676, 22.071], [8.055, 9.824, 19.15], [8.174, 4.426, 23.174], [1.451, 0.925, 21.784], [6.43, 2.696, 17.877], [0.339, 6.176, 22.075], [2.799, 9.672, 19.598], [1.301, 2.671, 18.088], [4.182, 7.931, 21.593], [4.214, 2.675, 23.543], [2.514, 9.698, 15.93], [7.71, 1.706, 14.927], [10.32, 7.734, 17.641], [8.076, 6.114, 19.781], [9.714, 5.196, 13.363], [9.468, 0.039, 13.764], [5.183, 0.616, 17.815], [3.883, 7.478, 14.965], [3.672, 1.095, 16.055], [4.954, 5.039, 17.77], [5.874, 5.363, 14.15], [5.296, 2.723, 19.71], [1.909, 2.456, 15.976], [4.989, 6.862, 13.627], [9.808, 9.382, 15.121], [6.275, 8.176, 13.548], [3.919, 4.417, 16.343], [1.404, 9.648, 17.843], [1.22, 8.325, 11.759], [4.113, 6.758, 12.05]]}, "structure_after_r2SCAN": {"cell_angstrom": [10.5, 10.5, 29.0], "elements": "O Si O Si O O O Si Si Si Si O O O O O O O Si O O O O O O O O Si Si O O O Si Si Si Si O O O O O Si O Si Si O O Si O O O Si Si Si O O Si O O O O O O O O O O Si Si O O Si O O O O Hf O Hf O Hf O O O O O O O Hf O O O O Hf O Hf Hf Hf Hf Hf O O O O O O O O Hf Hf O O O O O O O O Hf Hf O O Hf O Hf O O Hf O Hf O Hf O O Hf O Hf O Hf Hf O Hf O O O Ga O O Yb Ga O O Yb O O O O Ga O O Ga Yb Yb O", "tags": "11100011011101111000110011011101001011001111000111100000000100000100000112211211111112122112122122112222121111211122211212222222211211212212112211111111111111111111", "positions_angstrom": [[0.716, 4.074, 11.703], [1.813, 3.332, 14.468], [7.199, 2.504, 10.217], [8.991, 2.382, 6.499], [5.299, 9.043, 7.398], [9.316, 6.219, 5.413], [3.225, 4.182, 14.462], [3.421, 8.79, 14.453], [4.609, 7.704, 7.981], [1.42, 2.556, 11.601], [6.357, 3.95, 13.277], [1.565, 10.246, 10.252], [9.418, 9.768, 7.761], [0.183, 1.649, 11.14], [7.24, 5.218, 10.0], [7.469, -0.054, 13.727], [4.236, 5.208, 9.743], [3.86, 3.095, 8.286], [1.38, 1.75, 6.858], [6.755, 5.609, 5.406], [1.878, 2.358, 13.155], [4.467, 7.748, 9.595], [10.026, 8.776, 5.412], [5.055, 3.831, 6.147], [5.602, 3.871, 11.811], [8.932, 0.58, 9.872], [8.08, 2.36, 7.853], [3.783, 6.571, 10.498], [0.791, 5.4, 10.581], [7.008, 8.905, 15.721], [10.437, 7.407, 7.611], [7.853, 4.165, 12.404], [5.292, 5.45, 6.079], [2.692, 6.386, 6.43], [2.588, 0.854, 9.577], [8.342, 5.941, 9.039], [2.116, 6.685, 10.382], [9.849, 5.581, 9.712], [0.071, 2.704, 6.772], [8.96, 0.892, 5.795], [1.76, 4.334, 9.665], [10.333, 0.1, 10.628], [0.261, 6.417, 11.915], [6.412, 9.306, 14.217], [9.948, 10.167, 6.262], [8.339, 5.241, 7.598], [8.464, 3.611, 5.58], [7.743, 1.39, 9.135], [4.838, 9.869, 14.444], [10.217, 9.874, 12.148], [6.424, 2.63, 14.151], [4.161, 2.634, 6.764], [5.199, 0.071, 7.913], [8.218, 5.172, 5.979], [0.951, 0.298, 6.26], [2.693, 2.35, 6.093], [10.4, 7.28, 5.98], [2.547, 5.174, 7.523], [3.906, 0.121, 8.892], [10.21, 8.866, 10.01], [8.208, 7.57, 8.88], [5.4, 6.366, 7.446], [3.919, 6.022, 5.396], [6.625, 0.3, 8.621], [1.715, 1.569, 8.422], [2.738, 2.011, 10.741], [4.995, 1.237, 6.787], [9.597, 8.398, 8.61], [3.162, 4.442, 8.851], [3.12, 7.67, 7.324], [1.366, 6.71, 5.578], [6.986, 3.921, 10.928], [2.61, 8.892, 13.091], [1.764, 9.39, 23.232], [1.766, 5.892, 23.237], [7.508, 1.185, 16.545], [9.058, 4.007, 19.099], [1.763, 2.39, 23.233], [8.928, 7.845, 15.799], [0.582, 4.319, 14.62], [9.373, 0.632, 19.124], [0.104, 6.064, 19.566], [2.534, 4.262, 17.41], [8.941, 6.394, 14.638], [10.493, 4.146, 17.726], [4.17, 4.143, 21.223], [7.818, 7.471, 17.562], [9.419, 4.148, 21.222], [2.915, 7.641, 22.808], [0.015, 9.309, 19.534], [5.359, 9.424, 19.589], [9.423, 7.64, 21.224], [0.077, 0.762, 17.577], [2.912, 0.641, 22.806], [6.69, 0.643, 21.42], [9.244, 7.644, 19.123], [0.329, 9.39, 21.703], [5.58, 5.892, 21.708], [3.811, 7.636, 19.124], [6.57, 5.95, 18.106], [9.416, 0.647, 21.22], [1.444, 4.143, 21.418], [9.456, 9.394, 23.171], [9.454, 2.395, 23.173], [5.323, 5.86, 19.672], [9.457, 5.892, 23.179], [2.449, 7.444, 17.598], [9.445, 1.742, 14.168], [6.43, 9.282, 17.739], [3.872, 4.18, 19.142], [6.694, 4.144, 21.417], [0.05, 2.395, 19.591], [2.744, 2.49, 19.293], [2.634, 0.779, 17.578], [4.166, 0.642, 21.223], [7.017, 5.892, 23.236], [4.207, 9.393, 23.181], [5.298, 7.637, 17.746], [1.304, 5.863, 17.969], [8.161, 0.643, 22.805], [8.052, 2.184, 19.066], [4.207, 5.89, 23.176], [8.166, 7.641, 22.807], [1.449, 7.642, 21.417], [2.912, 4.14, 22.807], [7.013, 2.394, 23.234], [6.697, 7.641, 21.419], [5.576, 2.393, 21.707], [7.015, 9.391, 23.234], [3.922, 0.609, 19.137], [2.732, 5.82, 19.459], [5.577, 9.391, 21.708], [4.853, 2.635, 16.42], [7.497, 4.174, 17.621], [0.327, 2.393, 21.704], [8.076, 9.574, 18.832], [8.164, 4.143, 22.806], [1.441, 0.642, 21.416], [6.471, 2.416, 17.645], [0.329, 5.893, 21.707], [2.828, 9.396, 19.219], [1.322, 2.42, 17.781], [4.172, 7.648, 21.226], [4.203, 2.392, 23.175], [2.64, 9.536, 15.662], [7.743, 1.55, 14.754], [10.35, 7.49, 17.342], [8.099, 5.856, 19.448], [9.773, 5.066, 13.238], [9.618, 0.003, 13.733], [5.187, 0.364, 17.501], [4.015, 7.346, 14.819], [3.731, 0.943, 15.769], [4.949, 4.912, 17.468], [5.902, 5.179, 14.202], [5.31, 2.452, 19.411], [1.937, 2.277, 15.732], [5.138, 6.701, 13.514], [9.972, 9.281, 15.042], [6.406, 8.019, 13.289], [4.032, 4.252, 16.036], [1.432, 9.4, 17.479], [1.23, 8.301, 11.657], [4.186, 6.581, 12.006]]}, "run_times": ["melt and quench of 2 cells with the learned potential PET-MAD, 64 runs (164 atoms): 2,583 to 5,877 s each on 4 vCPUs (AMD EPYC, Intel Xeon).", "r²SCAN relaxation in VASP, 128 runs (164 atoms): 961 to 6,635 s each on 16 vCPUs (AMD EPYC, Intel Xeon).", "HSE06 single point in VASP, 4 runs (164 atoms): 1,147 to 1,885 s each on 16 vCPUs (AMD EPYC, Intel Xeon)."]}